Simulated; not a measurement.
{"formula": "Hf2TiPd3", "space_group": "Cmmm", "property": "Bader charges", "method": {"name": "r²SCAN, with Bader's analysis of the density", "program": "our DFT code", "known_error": "In our tests on over 100 crystals, our DFT code's and VASP's mean charges of an element differed by 0.01 e in the median, and by about 0.3 e at most, in perchlorates, where our DFT code's match a calculation with all the electrons."}, "notes": ["Sites are numbered by element in the order of the structure's list, and are given only where an element's atoms differ by 0.05 e or more.", "A Bader charge is not an oxidation state: in a salt it's usually smaller, and in an alloy it also counts how the atoms share the space.", "Our own script averages the atoms' charges, and gives any maximum of the density on a bond between two like atoms of a non-metal or metalloid to those atoms.", "Electrons between the atoms, as in an electride, count as an atom's unless the density has a maximum there.", "The values leave out spin–orbit coupling.", "The remaining notes are on the crystal's structure and ground state.", "r²SCAN can give a metal moments that are too large, or that the real one lacks, and can choose the wrong order."], "caution": "The crystal's structure or ground state is in some doubt; see the notes after the results.", "structure": {"cell": {"a": 4.511, "b": 13.964, "c": 3.349}, "sites": [["Hf", "4i", 0, 0.3419, 0], ["Ti", "2a", 0, 0, 0], ["Pd", "2c", 0.5, 0, 0.5], ["Pd", "4j", 0, 0.1798, 0.5]], "relaxed_in": "r²SCAN", "starting_structure": "a calculated one from the Alexandria database"}, "values": {"mean_charges_e": {"Hf": 1.65, "Ti": 1.16, "Pd": -1.48}, "charges_of_unlike_sites_e": {"Pd1": -1.59, "Pd2": -1.43}, "mean_basin_volumes_Å3": {"Hf": 13.7, "Ti": 12.6, "Pd": 21.8}}, "ground_state": {"method": "r²SCAN", "program": "our DFT code", "energy_above_hull_meV_per_atom": 85, "magnetic_order": "antiferromagnetic"}, "notes_on_the_results": {"notes": ["The remaining notes are on the crystal's structure and ground state.", "The crystal's relaxation moved far from the starting structure."]}, "run_times": {"this_property": ["Our DFT code, r²SCAN single point with Bader charges (12 atoms, 400 k-points, spin-polarised): 34 s on 16 vCPUs (AMD EPYC)."]}}